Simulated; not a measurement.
{"formula": "Hf3Tc2In", "space_group": "P4/mmm", "property": "electric field gradients and quadrupole couplings", "method": {"name": "r²SCAN", "program": "dft", "known_error": "In our tests on 74 crystals, 83 quadrupole couplings of various elements lay typically 10% from the measured ones, and within 25% four times in five, though small ones can be far off."}, "notes": ["The gradients are for atoms at rest. Vzz is the tensor's principal value of largest size. A coupling is the size of eQVzz/h, for the isotope's tabulated quadrupole moment Q (Stone, IAEA, INDC(NDS)-0833, 2021). A site's number counts its element's sites in the structure's order.", "Spin–orbit coupling is left out, which can move the gradients at and beside Hf and In. In our tests it moved some heavy elements' by next to nothing, and Bi's in Bi₂Se₃ by over half."], "caution": "Some of these results are doubtful; see the notes after them.", "values": {"sites": {"Hf1": {"Vzz_1e21_V_per_m2": -9.15, "asymmetry": 0.0, "isotope": "177Hf", "quadrupole_coupling_size_MHz": 745, "highest_NQR_line_MHz": 160}, "Hf2": {"Vzz_1e21_V_per_m2": 11.4, "asymmetry": 0.0, "isotope": "177Hf", "quadrupole_coupling_size_MHz": 926, "highest_NQR_line_MHz": 198}, "Tc": {"Vzz_1e21_V_per_m2": 5.47, "asymmetry": 0.0, "isotope": "99Tc", "quadrupole_coupling_size_MHz": 17.0, "highest_NQR_line_MHz": 2.84}, "In": {"Vzz_1e21_V_per_m2": -2.45, "asymmetry": 0.0, "Vzz_axis": "along c (towards a neighbouring Tc)", "isotope": "115In", "quadrupole_coupling_size_MHz": 45.8, "highest_NQR_line_MHz": 7.63}}}, "structure": {"cell": {"a": 3.334, "c": 10.122}, "sites": [["Hf", "1a", 0, 0, 0], ["Hf", "2g", 0, 0, 0.3064], ["Tc", "2h", 0.5, 0.5, 0.1646], ["In", "1d", 0.5, 0.5, 0.5]], "relaxed_in": "r²SCAN", "starting_structure": "a calculated one from the Open Quantum Materials Database"}, "ground_state": {"method": "r²SCAN", "program": "dft", "energy_above_hull_meV_per_atom": 0, "magnetic_order": "none"}, "notes_on_the_results": {"notes": ["By Löwdin's projections, In's p orbital along the axis of Vzz holds 0.91 electrons, and the two across it 0.82 each on average. These counts move charge from anions to cations, so they compare only between sites with like neighbours, and to about 0.03 electron. In our tests an imbalance of under 0.2 electron followed the gradient poorly.", "At Hf1, Hf2 and Tc, a coarser mesh of k-points may change the gradient by up to a quarter, or by 0.04 × 10²¹ V/m² where it is small."]}, "run_times": {"this_property": ["r²SCAN single point with electric field gradients (6 atoms, 3,468 k-points): 11 s on 16 vCPUs (AMD EPYC).", "r²SCAN single point with electric field gradients (6 atoms, 1,600 k-points): 25 s on 4 vCPUs (AMD EPYC).", "r²SCAN single point (6 atoms, 768 k-points): 15 s on 4 vCPUs (AMD EPYC).", "Together these used 5.6 vCPU-minutes."]}}